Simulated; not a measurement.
{"formula": "Li2O", "space_group": "Fm-3m", "property": "point defect", "of": {"defect": "Li vacancy"}, "method": {"name": "HSE06 supercell at one k-point, with the atoms held where r²SCAN left them after a search in PBEsol, and corrected for its size", "program": "VASP 6.6.1, with our DFT code for the band gap and the permittivities, and pydefect 0.10.1 for the correction", "known_error": "This sort of defect wasn't checked systematically, but donors' levels deeper than 0.1 eV were 0.3 eV from measured ones on average, and anion vacancies' 0.5 eV; it binds localised holes less deeply than our study in r²SCAN, by up to 2 eV in the widest gaps."}, "notes": ["Charges from +1 to −1 were calculated, in a supercell of 81 atoms whose images lie 9.7 Å apart. There, at one mean-value k-point, away from Γ, VASP relaxed seven defect structures with PBEsol, and then, with r²SCAN, the best at each charge that the defect held. A relaxation stops, often at its first step in the second functional, once it is predicted to gain under 4 meV more in the first or 8 meV in the second, and that gain is counted. One that runs out of steps may have up to 50 meV left. The size correction (after Kumagai and Oba) uses a static permittivity of 7.0.", "The remaining notes are on the crystal's structure and ground state.", "The gap in r²SCAN is typically 20 to 30% too narrow, by our tests."], "caution": "Some of these results are doubtful; see the notes after them.", "values": {"host_band_gap_eV": 6.66, "stable_charges": [0, -1], "further_charges_may_be_stable": true, "transition_levels": [{"charges": "0/-1", "above_valence_band_eV": 0.66, "below_conduction_band_eV": 5.99}]}, "structure": {"cell": {"a": 4.573}, "sites": [["Li", "8c", 0.25, 0.25, 0.25], ["O", "4a", 0, 0, 0]], "relaxed_in": "r²SCAN", "starting_structure": "a measured one from the Crystallography Open Database"}, "ground_state": {"method": "r²SCAN", "program": "our DFT code", "energy_above_hull_meV_per_atom": 0, "magnetic_order": "none"}, "notes_on_the_results": {"notes": ["VASP then ran HSE06 on two of the defect's structures and on the perfect cell, with the atoms held. Those are the states that were stable in r²SCAN or might become so, and the hybrid hasn't tested any other charge. The valence-band top is the perfect cell's highest level, moved by r²SCAN's step from its k-point to the true top, and the gap of 6.7 eV is HSE06's by our DFT code.", "As the Fermi level rises through the gap, the defect's charge goes from 0 to −1. (0/−1) lies 0.66 eV above the valence-band top and 5.99 eV below the conduction-band bottom. No positive state was found to be stable in the gap (but no starting structure put a second hole into the first one's distortion).", "Counting from the valence-band top, the study from r²SCAN's energies, in the same gap, has (0/−1) at 1.60 eV. That study's energy at a charge of 0 isn't plain r²SCAN's, whose self-interaction tends to spread a carrier. The trapped hole's energy is taken from its orbital, as calculated in the same structure without that carrier.", "At a charge of −1, its 4 nearest O (at first 1.98 Å away) move about 0.1 Å outwards, and its 6 nearest Li (at first 2.29 Å away) move about 0.25 Å inwards. At a charge of 0, with one unpaired electron and 65% of the atoms' spin on one O, its 4 nearest O (at first 1.98 Å away) move about 0.1 Å outwards, and its 6 nearest Li (at first 2.29 Å away) move about 0.15 Å inwards.", "With self-interaction taken out, the study in r²SCAN traps a hole 1.60 eV from the valence-band top, at a charge of 0. Methods can differ by half an eV or more on such a carrier, even on one structure.", "HSE06 often makes so wide a gap too narrow, by a few tenths of an eV or, in the widest, by over 2 eV, so levels may lie further from one edge or both than is given, and one just inside the true gap may be missed."]}, "run_times": {"this_property": ["Our DFT code, r²SCAN single point (3 atoms, 7×7×7 k-mesh): 1 s on 4 vCPUs (AMD EPYC).", "Our DFT code, HSE06 single point with band energies (3 atoms, 6×6×6 k-mesh, bands at 1 k-point): 3 s on 16 vCPUs (Intel Xeon).", "Our DFT code, r²SCAN single point with band energies (3 atoms, 9×9×9 k-mesh, bands at 4 k-points): 1 s on 4 vCPUs (AMD EPYC).", "Our DFT code, r²SCAN DFPT Γ-point phonons, permittivity and Born charges with their ground state (3 atoms, 7×7×7 k-mesh): 3 s on 4 vCPUs (AMD EPYC).", "pydefect, finite-size charge corrections, 10 runs: 2 to 3 s each on 4 vCPUs, summing to 28 s.", "Its runs, timed or not, include those on the perfect crystal, and the semilocal search for the defect's structures."]}}